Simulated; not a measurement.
{"fragment": "P", "formula": "P", "face": "CsCl-type RuSi(110)", "about": "Part of a network of reactions for the thermal atomic layer deposition of RuSi on itself. The slab was cut from the crystal at rev-vdW-DF2's lattice (a = 2.931 Å), and is 6.3 Å thick, with its lowest 50% of atoms held and Ru and Si outermost. In rev-vdW-DF2 it had the lowest surface energy of 8 endings of 5 low-index faces that aren't polar, each in its smallest cell, at chemical potentials midway between those of the film's equilibria with its two neighbouring solids. In rev-vdW-DF2's tests of this slab with Cl, CO and an adatom, a finer k-mesh than the energies' moved an energy of adsorption by up to 0.03 eV (1.5%), a wider cell (where the site was the same) by 0.02 eV (1.1%), and more held layers by 0.04 eV (2.2%), where the percentages are of those energies' mean size. The film is taken to be this form of the crystal, though it may grow in another, or be amorphous.", "method": "Plane-wave PAW DFT. rev-vdW-DF2 made the structures and vibrations, from starts that learned potentials proposed, and r²SCAN+rVV10, optB88-vdW and RPBE are single points on those structures. optB88-vdW is close kin to rev-vdW-DF2, so their agreement shows little, and RPBE has no dispersion, so it binds large fragments too weakly. A star marks what is adsorbed. Each fragment is alone in its cell on a clean face, where a film that grows is crowded and rough. Energies are electronic, with no zero-point energy unless they say so. The slab is Ru32Si32, with its lowest 32 atoms held, in a cell of 0.97 nm² by 20 Å, with a dipole correction. Its k-mesh is 2×2 shifted for structures and 3×3 for energies, which are extrapolated from a Gaussian smearing of 0.2 eV. Each energy had a search for lower electronic states. rev-vdW-DF2's also tested for a magnet, and the other methods have spin only where it found one. Free molecules and solids were relaxed in rev-vdW-DF2 too, in cells and meshes of their own, and each method has one cutoff for them and the slab. Atoms count as bonded within 1.22 times the sum of their covalent radii plus 0.1 Å, and hollows of different stacking aren't told apart. Wavenumbers are with the slab held still, so by the reduced mass the stretch of a bond to one of its atoms is too low, by up to about half where that atom is much the lighter.", "search": "The learned potential PET-MAD relaxed 32 starts, which were made by docking it at random sites. Another learned potential relaxed 48 more starts. DFT relaxed 2 of the proposed structures.", "known_errors": ["Against 9 binding energies of H, O and small molecules on Ru, Rh and Ir, derived from measurements, the mean absolute error was 0.33 eV (29% of the mean size) in rev-vdW-DF2, 0.49 (43%) in r²SCAN+rVV10, 0.33 (29%) in optB88-vdW and 0.29 (25%) in RPBE. In rev-vdW-DF2, all of them were too strong. RPBE's error is mostly that of NH₃ and two alkanes, which it binds too weakly or not at all. In rev-vdW-DF2, 7 differences between them of over 0.2 eV (0.61 on average) were 25% off, and 100% had the right sign. So rev-vdW-DF2 missed our pass mark (0.2 eV and 25%, with differences under 50% off and 85% right in sign). Trends between faces are barely tested. No measured case had a halogen, a precursor or a large ligand, or was on Mo or a compound.", "No measured case had B, Si, P, a bare cluster or a C–C scission, and the error in an energy of formation grows with each atom.", "A random 75 early fragments were searched again, about three times as hard and from another seed. In rev-vdW-DF2 that found a state over 0.1 eV lower (3% of a mean formation energy) in 6 of them, by at most 0.8 eV. The larger ones among them had had about 50 to 65 starts on PET-MAD, where later ones have 112."], "formation_energy_eV": {"reaction": "PH3(g) → P* + 1.5 H2(g)", "rev-vdW-DF2": -0.83, "r²SCAN+rVV10": -0.8, "optB88-vdW": -0.76, "RPBE": -0.37, "range": "0.46 eV, 67% of their mean size (0.07 eV without RPBE)", "signs": "agree"}, "in_rev-vdW-DF2": {"bonded": "P to 2 Ru and 1 Si", "bonds_to_the_slab_Å": {"P1–Si(s)": [2.24], "P1–Ru(s)": [2.36, 2.36]}, "bader_charge_e": -0.5, "work_function_eV": {"clean": 5.14, "with_it": 5.17}, "d_band_centre_of_the_bonded_atoms_when_clean_eV": -1.33, "largest_move_of_a_slab_atom_Å": 0.27, "wavenumbers_cm-1": "222 232 331", "poses_and_their_eV_above_it_on_the_structures_mesh": [["P to 2 Ru and 1 Si", 0.0], ["P to 2 Ru and 2 Si", 0.18]], "structure_Å": "P1 0.00 0.00 1.57; Si(s) 1.33 -0.94 0.02; Ru(s) 0.18 1.68 -0.08; Ru(s) -1.52 -0.73 -0.08"}, "run_times": ["a search for a fragment's poses with the learned potential PET-MAD (65 atoms): 44 s on 16 vCPUs (Intel Xeon).", "relaxations with a learned potential, and not DFT (65 atoms): 3 s on one shared H100.", "rev-vdW-DF2 relaxation of a slab, 3 runs (64 to 65 atoms): 22 to 41 s each on 16 vCPUs (AMD EPYC, Intel Xeon).", "rev-vdW-DF2 single point on a slab, with a search for lower electronic states, 3 runs (64 to 65 atoms): 17 to 189 s each on 16 vCPUs (AMD EPYC).", "r²SCAN+rVV10 single point on a slab, with a search for lower electronic states, 2 runs (64 to 65 atoms): 117 to 267 s each on 16 vCPUs (Intel Xeon).", "optB88-vdW single point on a slab, with a search for lower electronic states, 2 runs (64 to 65 atoms): 24 to 28 s each on 16 vCPUs (AMD EPYC).", "RPBE single point on a slab, with a search for lower electronic states, 2 runs (64 to 65 atoms): 24 to 26 s each on 16 vCPUs (AMD EPYC, Intel Xeon).", "rev-vdW-DF2 force constants of an adsorbate by finite differences in the DFT code (65 atoms): 78 s on 16 vCPUs (Intel Xeon)."]}